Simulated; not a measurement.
{"formula": "Y6Co2Bi", "space_group": "Immm", "property": "magnetic ground state among collinear orders", "method": {"name": "r²SCAN", "program": "dft", "known_error": "On metals of V to Ni other than oxides and halides in our tests, it told rightly whether a magnet has a net moment or is an antiferromagnet in 82 of 96, made strong magnets' net moments 14% too large on average, and gave moments to 13 of 22 that have no magnetic order. Its competing phases and elements may have used any of our builds. Put on one zero, their energies agreed within 0.13 meV per atom in nine of ten, but about one magnetic run in fifty ended in another state."}, "notes": ["The moments are spins alone, and a site's is that within a sphere whose radius is about 0.4 of its atom's shortest bond.", "A label such as Y1 counts that element's sites, in the structure's order.", "The values with spin–orbit coupling rest on a further run, with no atom moved and the spins started along c. All the others leave it out.", "r²SCAN puts the magnetic metals Cr, Fe and Co too low in energy beside many of their compounds, so one that has been made can seem unstable, most of all where that element is among its competing phases.", "Plain r²SCAN's moments in the antiferromagnetic metals that we tested were about right where the measured ones are large, but 1 to 2 μB too high where those are about 2 μB or less. Plain r²SCAN also gives moments, small or large, to many metals that have no magnetic order."], "caution": "Some of these results are doubtful; see the notes after them.", "values": {"magnetic_order": "antiferromagnetic", "kind_of_order_is_decided_in_this_method": true, "net_moment_μB_per_formula_unit": 0.0, "site_moments_μB": {"Y1": [0.09, -0.09], "Y2": [0.04, -0.04], "Y3": [0.1, -0.1, 0.03, -0.03], "Co1": [1.25, -1.25], "Co2": [1.04, -1.04]}, "with_spin_orbit": {"sizes_of_spin_moments_μB": {"Co": {"from": 1.03, "to": 1.25}}}, "without_it_on_the_same_k_points": {"sizes_of_spin_moments_μB": {"Co": {"from": 1.04, "to": 1.25}}}, "list_of_orders": [{"order": "the ground state's order (spins opposed in none of the Co2–Co2 pairs at 2.19 Å, all of the Co1–Co2 pairs at 4.26 Å, half at 5.90 Å and all of the Co1–Co1 pairs at 6.69 Å)", "energy_meV_per_magnetic_atom": -25}, {"order": "spins opposed in none of the Co2–Co2 pairs at 2.19 Å, all of the Co1–Co2 pairs at 4.26 Å, all at 5.90 Å and none of the Co1–Co1 pairs at 6.69 Å", "energy_meV_per_magnetic_atom": -17.6}, {"order": "spins opposed in all of the Co2–Co2 pairs at 2.19 Å, all of the Co1–Co2 pairs at 4.26 Å, half at 5.90 Å and all of the Co1–Co1 pairs at 6.69 Å", "energy_meV_per_magnetic_atom": -11.7}, {"order": "parallel spins on Co1 and Co2", "energy_meV_per_magnetic_atom": 0}]}, "structure": {"cell": {"a": 9.514, "b": 9.818, "c": 10.127}, "sites": [["Y", "8l", 0, 0.2925, 0.2373], ["Y", "8m", 0.1798, 0, 0.1738], ["Y", "8n", 0.2848, 0.3189, 0], ["Co", "4g", 0, 0.1604, 0], ["Co", "4i", 0, 0, 0.3909], ["Bi", "2b", 0, 0.5, 0.5], ["Bi", "2d", 0.5, 0, 0.5]], "relaxed_in": "r²SCAN", "starting_structure": "a calculated one from the Alexandria database"}, "ground_state": {"method": "r²SCAN", "program": "dft", "energy_above_hull_meV_per_atom": 59}, "notes_on_the_results": {"notes": ["By their coarse meshes of k-points, the list's energies can be several meV off.", "Spins are parallel out to 3.15 Å, and opposed in all of the Co1–Co2 pairs at 4.26 Å and in half at 5.91 Å. The spins form alternating (110) layers, 1.1 to 4.6 Å apart.", "This is the lowest state found from 19 collinear starts. The list's distances and energies, per Co, are from rougher runs with fewer k-points, on the structure relaxed from parallel spins. With the two compared states relaxed and with the full k-points, this state lies 29 meV per Co below the state whose large Co spins are parallel. The list leaves out further states, from −11.7 up."]}}